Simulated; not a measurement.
{"formula": "Rb3NpF8", "space_group": "I4/mmm", "property": "refractive index and optical absorption", "method": {"name": "r²SCAN by independent particles, moved to HSE06's gap, without excitons, local fields, phonons or spin–orbit coupling", "program": "dft", "known_error": "We have no test on magnets, and in our tests on 54 other crystals with direct gaps over 1.2 eV, it missed the refractive index measured below the gap by 3% on average."}, "notes": ["Spin–orbit coupling, which is left out, splits a partly filled f shell, and may change the gap and this spectrum markedly.", "The onsets share the error of HSE06's gap. We have no test on such magnets, and in our tests on four magnetic dioxides of actinides HSE06 missed the measured gap by 0.3 eV on average.", "The remaining notes are on the crystal's structure and ground state.", "A partly filled 5f shell has several states in r²SCAN, and a calculation can end in one that is up to 0.1 eV per atom above the lowest, with another gap and another ranking of the magnetic orders.", "The ground state's moments on neptunium are the spins alone, without the orbital moments that spin–orbit coupling brings. The real moments on neptunium, and their order, may be quite different, or they may vanish.", "r²SCAN puts the filled 5f levels of neptunium too high and the empty ones too low, so the real gap may be much wider than r²SCAN's, as it was by 1.5 to 2 eV in our tests of three dioxides.", "r²SCAN can choose the wrong magnetic order, or give one to a crystal that really has none."], "caution": "Some of these results are doubtful; see the notes after them.", "structure": {"cell": {"a": 6.165, "c": 12.073}, "sites": [["Rb", "2a", 0, 0, 0], ["Rb", "4d", 0, 0.5, 0.25], ["Np", "2b", 0, 0, 0.5], ["F", "16m", 0.2057, 0.2057, 0.3957]], "relaxed_in": "r²SCAN", "starting_structure": "a calculated one from the Alexandria database"}, "values": {"refractive_index_at_long_wavelengths": 1.5, "electronic_permittivity": 2.24, "refractive_index_at_589_nm": 1.51, "refractive_index_at_589_nm_by_polarisation": {"across c": 1.51, "along c": 1.5}, "birefringence_at_long_wavelengths": 0.006, "birefringence_at_589_nm": 0.006, "abbe_number": 51, "onset_of_direct_absorption_at_1_per_μm_eV": 5.31, "onset_above_band_gap_eV": 1.92, "onset_of_direct_absorption_at_10_per_μm_eV": 5.71, "direct_absorption_at_589_nm_per_μm": 0, "efficiency_of_an_ideal_solar_cell_0.5_μm_thick_by_direct_absorption_percent": 0.1}, "ground_state": {"method": "r²SCAN", "program": "dft", "energy_above_hull_meV_per_atom": 0, "magnetic_order": "ferromagnetic", "kind_of_order_is_decided_in_this_method": false}, "notes_on_the_results": {"notes": ["Every transition is moved up by 2.50 eV, which makes the least direct gap 3.41 eV, as in HSE06. That is also its band gap, to within 0.02 eV.", "The transition across r²SCAN's least direct gap, at Γ, is forbidden or nearly so: its Kane energy 2|p|²/m is under 0.01 eV. No transition at that point up to 3.0 eV higher has a mean Kane energy of 1 eV.", "Direct absorption that is under 1 per μm, but can still matter in a thick piece, begins at the least direct gap of 3.41 eV.", "Some polarisation reaches 1 per μm at 5.30 eV, and at 5.69 eV all of them do, a spread of 0.39 eV. By axis, it is first reached at 5.30 eV across c and 5.69 eV along c. In between, the strongest absorption falls back to 0.21 per μm, at 5.62 eV.", "Up to 10 eV, the mean ε₂, smoothed by 0.1 eV, has 7 peaks, of which the lowest in energy and the most prominent are 1.1 at 5.8 eV, 1.6 at 7.2 eV, 1.5 at 8.7 eV and 2.5 at 9.8 eV.", "The shift exceeds the gap that it corrects, so the strength of the absorption near the edge is uncertain. Where that absorption is strong, the index is uncertain too, even at long wavelengths. In a magnet one shift for all transitions is crude, and those within an ion's own shell, which colour many such crystals, are missing. With Np, spin–orbit coupling could lower the edge by anything from almost nothing to about 1.2 eV, and no value from this spectrum is corrected for that. If p, d or f levels of Np form a band edge, spin–orbit coupling mixes them, which can brighten a weak or forbidden transition, though not one that parity forbids, and can shrink the spread between polarisations. r²SCAN misplaces the f levels of Np, so the transitions from or to them are unreliable.", "The remaining notes are on the crystal's structure and ground state.", "The magnetic order is undecided, since the lowest states are too close to rank with confidence."]}, "run_times": {"this_property": ["HSE06 single point with band energies, 2 runs (12 atoms, 32 k-points, bands at 2 k-points, spin-polarised): 66 s to 1.8 min each on 16 vCPUs (Intel Xeon).", "PBEsol+U single point, 6 runs (12 atoms, 16 k-points, spin-polarised): 9 to 19 s each on 4 vCPUs (Intel Xeon), summing to 90 s.", "PBEsol+U search for the lowest filling of the orbitals (12 atoms, 16 k-points, spin-polarised, light settings): 72 s on 4 vCPUs (Intel Xeon).", "r²SCAN single point with independent-particle optics, 2 runs (12 atoms, 200 k-points, spin-polarised): 68 s (1 k-point for the optics, 30 empty bands) and 13 min (58 empty bands, k·p interpolation between the k-points) on 4 vCPUs (Intel Xeon).", "Together these used 1.9 vCPU-hours."]}}